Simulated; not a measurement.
{"formula": "Ba3CuSb2O9", "space_group": "C2/m", "property": "band gap", "method": {"name": "HSE06, without phonons or spin–orbit coupling, but for the values that name the coupling", "program": "dft", "known_error": "In our tests on nine magnetic oxides of copper, HSE06's gap was always wider than the measured one, by 1.4 eV on average."}, "notes": ["Whether the gap is direct is judged in the zone of the magnetic cell, which is twice as large as the crystal's primitive cell and folds its bands.", "That is with the moments along c, and is only an estimate, since a magnet's band edges may be other states in the two methods.", "The remaining notes are on the crystal's structure and ground state.", "r²SCAN can choose the wrong magnetic order, or give one to a crystal that really has none."], "caution": "The crystal's structure or ground state is in some doubt; see the notes after the results.", "values": {"band_gap_eV": 1.78, "gap_type": "indirect", "least_direct_gap_eV": 1.85, "band_gap_with_spin_orbit_eV": 1.78, "sizes_of_the_largest_moments_within_atomic_spheres_μB": {"Cu": 0.79}}, "structure": {"cell": {"a": 9.906, "b": 5.826, "c": 7.114, "beta": 92.2}, "sites": [["Ba", "2a", 0, 0, 0], ["Ba", "4i", 0.3355, 0, 0.3453], ["Cu", "2c", 0, 0, 0.5], ["Sb", "4i", 0.3297, 0, 0.8282], ["O", "2b", 0, 0.5, 0], ["O", "4e", 0.25, 0.25, 0], ["O", "4i", 0.1592, 0, 0.6755], ["O", "8j", 0.0933, 0.2584, 0.3222]], "relaxed_in": "r²SCAN", "starting_structure": "a calculated one from the Alexandria database"}, "ground_state": {"method": "r²SCAN", "program": "dft", "energy_above_hull_meV_per_atom": 7, "band_gap_eV": 0.33, "band_gap_with_spin_orbit_eV": 0.33, "magnetic_order": "antiferromagnetic"}, "notes_on_the_results": {"notes": ["Spin–orbit coupling doesn't change the gap in r²SCAN on this structure, and so is taken not to change HSE06's.", "The coupling changes the ground state's gap, and its direct gaps on average, by so little that the bands are taken not to be inverted by it.", "The remaining notes are on the crystal's structure and ground state.", "The crystal's relaxation began in space group P-3m1 with 15 atoms in the primitive cell, and didn't keep that symmetry.", "Against the structure on which the magnetic orders were first compared, the lowest one's relaxation strains the crystal by up to 2.3% and shifts atoms by up to 0.11 Å.", "The ground state's band edges weren't searched for again with spin–orbit coupling, so its gap with that may be too wide."]}, "run_times": {"this_property": ["HSE06 single point with band energies (30 atoms, 18 k-points, bands at 8 k-points, spin-polarised): 69 s on 16 vCPUs (AMD EPYC)."]}}